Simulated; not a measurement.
{"formula": "MgCN2", "space_group": "R-3m", "property": "vacancy", "of": {"defect": "Mg vacancy", "charge": 0}, "method": {"name": "r²SCAN supercell, relaxed in a fixed cell", "program": "dft", "known_error": "In 25 pure metals the vacancy's energy was 0.3 eV from the measured one on average and up to 1.1 eV off, and five vacancies other than O's in compounds with a gap were 0.2 to 1.1 eV too low; no alloy or metallic compound was checked, and of magnetic compounds only two oxides, whose O vacancies were 0.3 and 0.9 eV too high."}, "notes": ["It is in a supercell of 100 atoms that repeats every 10.5 Å.", "In the compound the chemical potential of Mg is at most its element's, and wherever it is lower, the vacancy costs less by as much.", "Only the neutral defect was calculated, though in a crystal with a gap a charged one may cost less.", "The remaining notes are on the crystal's structure and ground state.", "The gap in r²SCAN is typically 20 to 30% too narrow, by our tests."], "caution": "Some of these results are doubtful; see the notes after them.", "structure": {"cell": {"a": 3.264, "c": 14.125}, "sites": [["Mg", "3a", 0, 0, 0], ["C", "3b", 0, 0, 0.5], ["N", "6c", 0, 0, 0.4134]], "relaxed_in": "r²SCAN", "starting_structure": "a calculated one from the Materials Project"}, "values": {"formation_energy_with_its_atom_put_in_its_element_eV": 7.13, "the_same_with_no_atom_moved_eV": 8.19, "element_as": "hcp Mg (space group P6_3/mmc)", "change_of_net_moment_muB": null}, "ground_state": {"method": "r²SCAN", "program": "dft", "energy_above_hull_meV_per_atom": 0, "magnetic_order": "none"}, "notes_on_the_results": {"notes": ["Relaxing moves the nearest atoms: 6 N by 0.24 Å outwards.", "It has no moment. A state with 1.7 μB lies 0.03 eV lower in this cell. It was set aside, since it lies higher once each has its estimated correction for band filling. That estimate is rough for such a vacancy, so its moment is unsure. The crystal's gap in r²SCAN is 4.29 eV, and the vacancy leaves 2.0 holes in the valence band or near it. Electrons or holes crowd the band of so small a cell, and an estimate of that, 0.17 eV, has been taken off the energy. Even so, the vacancy's energy can lie 0.5 eV from a lone one's.", "Many real oxides, nitrides and halides trap a hole on one or two anions beside a cation's vacancy, and a functional without exact exchange tends to spread it. So such a vacancy's empty levels may lie much deeper in the gap, and nothing here shows that it is a shallow acceptor.", "A learned potential (PET-OMat) gave DFT its first guess, and found no other low minimum by pushing the atoms around this vacancy. Two further starting structures for DFT had a new bond between two of the vacancy's anions. Those gave no clearly lower form. Also relaxed: the same site from a starting structure with bonded anions, 1.00 eV higher (its largest move is N's 0.93 Å and its shortest new contact is N–N at 1.50 Å).", "The remaining notes are on the crystal's structure and ground state.", "Learned potentials relaxed some other structures of this formula and put them higher, and DFT didn't calculate them, so one may still be lower."]}, "run_times": {"this_property": ["The learned potential PET-OMat, relaxations of a supercell with a vacancy (99 atoms, 1 defect position): 2.4 min on 16 vCPUs (AMD EPYC).", "r²SCAN relaxation in a fixed cell, 6 runs (2×2×2 k-mesh): from 12 s (99 atoms, 5 steps) to 56 s (99 atoms, 11 steps) on 16 vCPUs (AMD EPYC), summing to 3.7 min.", "r²SCAN single point, 8 runs (99 atoms): from 9 s (2×2×2 k-mesh) to 37 s (2×2×2 k-mesh, spin-polarised) on 16 vCPUs (AMD EPYC), summing to 3.5 min.", "r²SCAN single point, 2 runs (4 atoms): 4 s (200 k-points) and 4 s (675 k-points) on 4 vCPUs (AMD EPYC).", "Together these used 2.6 vCPU-hours.", "Its runs, timed or not, include those on the perfect crystal, but not any shared ones behind its element's energy."]}}